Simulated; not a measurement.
{"formula": "NiIrCuGa", "space_group": "F-43m", "property": "relaxed structure and formation energy", "method": {"name": "r²SCAN", "program": "dft", "known_error": "On alloys and other crystals with few anions or none in our tests, it missed measured formation enthalpies by 0.05 eV per atom and volumes by 1.5% on average. Its competing phases and elements may have used any of our builds. Put on one zero, their energies agreed within 0.13 meV per atom in nine of ten, but about one magnetic run in fifty ended in another state."}, "notes": ["A learned potential took the relaxation's first steps, and DFT finished it. No distortion of lower symmetry was looked for, except any that an order of spins or orbitals brings, so the crystal may be unstable against one.", "The values with spin–orbit coupling rest on a further run, with no atom moved. All the others leave it out.", "The hull is built from a list of measured and predicted phases of these elements, in the same method. Most of those were relaxed by a learned potential and then loosely by DFT, which in a few left the potential's cell as it was.", "In our tests the cohesive energies of 22 transition metals missed by 0.4 eV per atom on average, and a compound carries its elements' errors in proportion.", "The states at the Fermi level are averaged over about 0.1 eV.", "Our list of phases has no other structure of this formula, so none was compared."], "values": {"formation_energy_eV_per_atom": -0.226, "energy_above_hull_meV_per_atom": 26, "cohesive_energy_eV_per_atom": 4.85, "band_gap_eV": 0.0, "states_at_fermi_level_per_eV_per_atom": 0.42, "unenhanced_sommerfeld_coefficient_mJ_per_K2_per_mol_of_atoms": 0.98, "density_g_per_cm3": 12.79, "volume_Å3_per_atom": 12.47, "magnetic_order": "none", "formation_energy_with_spin_orbit_eV_per_atom": -0.219, "band_gap_with_spin_orbit_eV": 0.0, "states_at_fermi_level_with_spin_orbit_per_eV_per_atom": 0.42, "dimensions_of_bonding": 3, "is_polar": false, "nearest_neighbours_Å": {"Ir–Cu": 2.53, "Ni–Cu": 2.53, "Ni–Ga": 2.53}, "neighbours": {"Ni": "4 Cu at 2.53 Å, 4 Ga at 2.53 Å and 6 Ir at 2.92 Å", "Ir": "4 Cu at 2.53 Å, 4 Ga at 2.53 Å and 6 Ni at 2.92 Å", "Cu": "4 Ir at 2.53 Å, 4 Ni at 2.53 Å and 6 Ga at 2.92 Å", "Ga": "4 Ni at 2.53 Å, 4 Ir at 2.53 Å and 6 Cu at 2.92 Å"}, "lowest_mixture_of_other_formulas": [{"formula": "Ir6CuGa5", "space_group": "Cmmm", "share_of_atoms": 0.4, "formation_energy_eV_per_atom": -0.396, "structure_is_by_analogy": true}, {"formula": "Ni3Ga", "space_group": "Pm-3m", "share_of_atoms": 0.333, "formation_energy_eV_per_atom": -0.278, "structure_is_from": "the Materials Project"}, {"formula": "Cu", "share_of_atoms": 0.217}, {"formula": "Ir", "share_of_atoms": 0.05}], "energy_above_that_mixture_meV_per_atom": 26}, "structure": {"cell": {"a": 5.843}, "sites": [["Ni", "4a", 0, 0, 0], ["Ir", "4b", 0.5, 0.5, 0.5], ["Cu", "4c", 0.25, 0.25, 0.25], ["Ga", "4d", 0.75, 0.75, 0.75]], "relaxed_in": "r²SCAN", "before_relaxation": {"source": "a calculated one from the Alexandria database", "space_group": "F-43m", "cell": {"a": 5.91}, "sites": [["Ni", "4a", 0, 0, 0], ["Ir", "4b", 0.5, 0.5, 0.5], ["Cu", "4c", 0.25, 0.25, 0.25], ["Ga", "4d", 0.75, 0.75, 0.75]]}}, "notes_on_the_results": {"notes": ["The formation energy is relative to ferromagnetic fcc Ni, fcc Ir, fcc Cu and α-Ga.", "No lower state came from starting with parallel or opposed spins."]}, "run_times": {"relaxation_and_ground_state": ["The learned potential PET-OMat, first guess at the structure, which DFT may not use (4 atoms): 12 s on 4 vCPUs (Intel Xeon).", "r²SCAN single point, 8 runs: from 5 s (4 atoms, 9×9×9 k-mesh, light settings) to 21 s (8 atoms, 432 k-points, spin-polarised, light settings) on 4 vCPUs (AMD EPYC), summing to 79 s.", "r²SCAN relaxation, 2 runs (4 atoms, 4 steps): 7 s (9×9×9 k-mesh) and 17 s (16×16×16 k-mesh) on 4 vCPUs (AMD EPYC).", "r²SCAN single point with band energies (4 atoms, 1,024 k-points, bands at 145 k-points): 8 s on 4 vCPUs (AMD EPYC).", "r²SCAN single point with density of states (4 atoms, 14×14×14 k-mesh): 13 s on 4 vCPUs (AMD EPYC).", "r²SCAN+SOC single point with density of states (4 atoms, 14×14×14 k-mesh): 12 s on 16 vCPUs (Intel Xeon).", "Together these used 12 vCPU-minutes."]}}